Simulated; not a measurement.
{"formula": "KCoNp2S4", "space_group": "Cmcm", "property": "magnetic ordering temperature, exchange couplings and magnons", "method": {"name": "r²SCAN linear response, with a classical Monte Carlo", "program": "The DFT code and UppASD 6.0.2", "known_error": "On insulators it came within a fifth of the measured ordering temperature for 10 of 16 in our first test, but within a quarter for only 3 of 11 in a second, where it gave 0.5 to 5 times the measured one."}, "notes": ["These values belong to the calculated collinear order, which may well not be the real one, and another order would have others.", "The spins are turned slightly, with all the electrons free to relax, and the energy is mapped on E = −Σ J e·e over pairs of unit vectors, so a positive J favours parallel spins.", "The response is on a k-mesh of 40 points, with 332 empty bands and a smearing of 0.05 eV.", "The Curie–Weiss temperature is much rougher than an ordering temperature, and can have the wrong sign where couplings compete.", "The remaining notes are on the crystal's structure and ground state.", "A partly filled 5f shell has several states in r²SCAN, and a calculation can end in one that is up to 0.1 eV per atom above the lowest, with another gap and another ranking of the magnetic orders.", "The ground state's moments on neptunium are the spins alone, without the orbital moments that spin–orbit coupling brings. The real moments on neptunium, and their order, may be quite different, or they may vanish.", "r²SCAN puts the filled 5f levels of neptunium too high and the empty ones too low, so the real gap may be much wider than r²SCAN's.", "The ground state's band edges weren't searched for again with spin–orbit coupling, so its gap with that may be too wide. The ground state's two gaps alone don't show whether spin–orbit coupling has inverted the bands.", "With spin–orbit coupling a gap in r²SCAN is usually too narrow, unless the bands are inverted, so it needn't be nearer the real one than the gap without.", "r²SCAN can choose the wrong magnetic order, or give one to a crystal that really has none.", "r²SCAN puts the magnetic metals Cr, Fe and Co too low in energy beside many of their compounds, so this crystal's energy above the hull may be too high."], "caution": "Some of these results are doubtful; see the notes after them.", "structure": {"cell": {"a": 4.007, "b": 13.851, "c": 13.906}, "sites": [["K", "4c", 0, 0.0992, 0.25], ["Co", "4c", 0, 0.826, 0.25], ["Np", "8f", 0, 0.3655, 0.0621], ["S", "4a", 0, 0, 0], ["S", "4c", 0, 0.4241, 0.25], ["S", "8f", 0, 0.2645, 0.6141]], "relaxed_in": "r²SCAN", "starting_structure": "a calculated one from the Alexandria database"}, "values": {"neel_temperature_K": null}, "ground_state": {"method": "r²SCAN", "program": "dft", "energy_above_hull_meV_per_atom": 41, "magnetic_order": "antiferromagnetic"}, "notes_on_the_results": {"notes": ["Because of the f moments of Np, none of the figures below is given as a value.", "In this calculation it is an insulator. Its spins are Co 1.91 and Np 3.96 μB, with what they induce around them. Spin–orbit coupling is left out, and the functional describes the f moments of Np badly, so what follows may be far from the truth.", "The chief couplings in meV, each with the first atom's number of such neighbours and how their spins lie: Co–Np −11.9 (2 at 3.34 Å, opposed), −4.7 (2 at 3.34 Å, parallel), −13.4 (2 at 5.09 Å, opposed); Co–Co −6.8 (2 at 4.01 Å, opposed); Np–Np +6.6 (2 at 4.01 Å, opposed), +5.4 (1 at 4.11 Å, parallel), +2.5 (1 at 4.15 Å, parallel), −2.4 (1 at 4.15 Å, opposed).", "All of one atom's couplings add up to: Co +53.1, Np +20.4 meV. In such a sum each counts as positive where it favours this order. The model fades them out between 7 and 14 Å, and each sum is of the faded ones, though the chief couplings are given whole. Pairs that the crystal's symmetry relates have different couplings in this order, which no Heisenberg model on a rigid lattice would give. The couplings are therefore averaged, and then add up to: Co +39.2, Np +8.14 meV. In the model, parallel spins lie 26 meV per spin above this order, with the structure held.", "Cooled in UppASD, the model ends in another collinear order, 15 meV per spin below this order. That gain is 61.1% of the cooled state's energy. In that state the Co–Np pairs at 3.34 Å that are parallel in this order have a mean cosine of −1.00, and the Np–Np pairs at 4.01 Å that are opposed in this order have a mean cosine of +1.00. That is for the averaged couplings. With those that were calculated, a small turn lowers this order's energy markedly, so a canted state or another order may lie lower.", "In a classical Monte Carlo (UppASD) the cooled state orders at 117 K, against 184 K in mean field. That state isn't the collinear order that was calculated. Couplings from small turns may not hold so far from the calculated order, so they suggest only that turning some spins would lower it. The Curie–Weiss temperature is −42 K for these classical spins.", "With the same couplings, quantum spins that all had one S would have mean-field and Curie–Weiss temperatures (S + 1)/S times as large as these classical ones. But the model's moments differ in size, and if the real spins do too, no such factor holds.", "The remaining notes are on the crystal's structure and ground state.", "In its magnetic order, a distortion shifts atoms by up to 0.02 Å, which is averaged out in the structure that is given."]}, "run_times": {"this_property": ["r²SCAN single point (32 atoms, 24 k-points, spin-polarised, light settings): 12 min on 16 vCPUs (Intel Xeon).", "r²SCAN single point with exchange couplings (32 atoms, 40 k-points, spin-polarised): 52 min on 32 vCPUs (Intel Xeon).", "UppASD, classical Heisenberg Monte Carlo temperature scan with the model's ground state (12 spins and 1,048 couplings per cell, supercells of some thousands of spins): 36 s on 16 vCPUs (AMD EPYC).", "Together these used 31 vCPU-hours."]}}